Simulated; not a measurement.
{"formula": "AlSb", "crystal": "AlSb", "space_group": "F-43m", "property": "how much a point defect lowers the lattice thermal conductivity", "of": {"defect": "H on Sb's site", "site": "4c (0.25, 0.25, 0.25)", "charge": -2, "unpaired_electrons": 0, "guest's_distance_from_that_site_in_r²SCAN_Å": 1.25, "masses_amu": {"H": 1.0, "Sb": 121.8}, "1e20_per_cm3_as_percent_of_the_atoms": 0.3}, "series": ["Defects on Sb's site in AlSb, at a charge of −2, as scatterers of heat", "H on Sb's site in AlSb, at each charge, as a scatterer of heat", "H on Sb's site in different crystals, at a charge of −2, as a scatterer of heat"], "method": {"programs": "VASP 6.6.1 for the forces, phono3py 4.13 for three-phonon scattering and the Boltzmann equation, FourPhonon 1.3 for four-phonon scattering, and our own scripts for the sum over the three lowest branches, isotope scattering (by Tamura's formula), relaxations, force constants and T-matrix", "steps": ["The defect's spin and starting structure were taken from a separate search of ours in VASP, among several structures. By that search's energies in r²SCAN+rVV10, set against HSE06's band edges, this is its stable charge for Fermi levels from 1.03 to 1.76 eV above the valence-band top, in a gap of 1.76 eV.", "It was relaxed in r²SCAN in supercells of 64 and 216 sites, and from r²SCAN's structure in HSE06 and in PBEsol in 64, each at that method's own lattice constants, in a uniform background charge. Since one k-point can distort a defect in the small supercell, r²SCAN relaxed it there with 4 symmetric ones, and the force that one alone then leaves was taken out of the other two methods' first relaxations. Its distances and stretching constants are given for the large supercell in r²SCAN, and for the small one in the other two.", "In each of those, force constants were calculated for the guest and its first neighbours, and for any far-moved or spin-bearing atoms and their neighbours, by moves of ±0.02 Å, with symmetry used for equivalent atoms. In r²SCAN's small supercell that was done for the nearest 22 atoms, out to about the second neighbours, and every method takes the outer ones' part from there. HSE06 and PBEsol take the change from the small supercell to the large one from r²SCAN. Further out, to about 12 Å, the change in the force constants comes from the defect's strain and the pure crystal's third-order constants.", "Each phonon's rate of scattering is the T-matrix's, which holds to all orders for one defect in an endless crystal (after Mingo and others, 2010). It's averaged over the defect's orientations, multiplied by the concentration, and added to the phonon's other rates. A rate that is given for a frequency is a weighted mean over the phonons within about 12% of it, each scaled to it as the fourth power (or within about 20% and as the square, for the pure crystal's). So near a sharp resonance it can be far from the rate at that very frequency. Mass and bonds interfere, so their separate parts don't add up to the whole. A resonance here is a frequency at which one scattering channel's phase shift rises through an odd multiple of π/2, where that channel scatters as strongly as it can. It may be sharp or very broad, and is counted only if the shift goes on by at least 0.1π before it falls back. The shifts are found with the crystal's spectrum smoothed over about 0.2% of its highest frequency, so a resonance that needs a sharper feature of that spectrum, such as a flat band's edge, isn't counted. In 200 tests on coarser grids of frequencies and wavevectors, 96% gave the same result within 3%. In the others the lowest resonance moved by up to 60%, or was found on only one grid.", "The pure crystal was relaxed in each method, at 0 K and with no thermal expansion. HSE06's was relaxed in r²SCAN with the hybrid's change in the forces and stress added, as found in a supercell of 64 atoms.", "Its harmonic force constants come from moving each atom by ±0.02 Å, in r²SCAN in a supercell of 216 atoms. HSE06's and PBEsol's are those, plus the method's own difference from r²SCAN in 64 atoms. Each supercell has one k-point, away from Γ, and a cutoff of 420 eV. The dipoles' long-range part has VASP's Born charges in PBEsol, and the electronic permittivity in r²SCAN from our DFT code. It's multiplied by 1.05 in HSE06 and 0.91 in PBEsol, as fitted to their distant force constants.", "Its third- and fourth-order constants were fitted to the forces in small, randomly shaken supercells, in r²SCAN and in PBEsol. HSE06 has no fit of its own. It takes r²SCAN's, with the third order multiplied by 1.04, the ratio of the two methods' cubic forces in one shaken supercell.", "The conductivity is the lattice's alone, with three-phonon, four-phonon and natural isotope scattering, and is a mean over directions unless one is named. Relaxation times were summed over a mesh of 29,791 wavevectors, except in the three lowest branches, which our own script summed over 6,000 distinct ones that crowd towards Γ. There the three- and four-phonon rates are interpolated, with the three-phonon ones near Γ calculated on meshes two and four times as fine. For longer waves than were calculated, both are taken to fall as the square of the frequency. What the full solution of the Boltzmann equation adds to the relaxation times' result was taken from a mesh of 9,261 wavevectors, and the tunnelling between branches was added."], "known_error": "This method missed our pass mark against measurements at 300 K. For 11 impurities that give few free carriers, r²SCAN's added thermal resistivity is typically off by a factor of 1.6, either way, where the mark was 1.5. The worst three are off by 2.5 to 3, and the conductivity itself typically by 22%. Of 21 pairs of their samples that differ clearly, 15 are in the right order. A twelfth impurity gave no result. It's much worse for dopants that give free carriers. For five in Si, 3C-SiC and GaN, the measured added resistivity is typically four times r²SCAN's, and can be far more, probably because the carriers' own scattering is left out. So these values aren't those of a crystal with that many free carriers. The change in the force constants is cut off beyond the nearest atoms, in every method alike. Against r²SCAN's own forces for a frozen sound wave, on ten dopants, that put the bonds' part of the scattering off by about 10% in the middle of the acoustic band, and by a typical factor of 1.5 (2.7 at worst) at the lowest frequencies tested, either way. Against published calculations of 12 defects, r²SCAN's added resistivity is within 40% for nine. For three shallow dopants it's about two to four times smaller than theirs, which we haven't explained."}, "results": {"r²SCAN": {"mean_conductivity_at_300_K_without_free_carriers_W_per_m_K": {"pure": 62.6, "1e17 per cm³": 61.2, "1e18 per cm³": 52.8, "1e19 per cm³": 29.1, "1e20 per cm³": 8.15, "1e21 per cm³": 1.83}, "defects_per_cm3_that_lower_it_by": {"a tenth": 5.5e+17, "half": 8.3e+18}, "with_1e20_defects_per_cm3": {"fall_at_300_K_percent": 87, "added_thermal_resistivity_at_300_K_m_K_per_kW": 110, "conductivity_at_300_K_with_part_of_the_scattering_W_per_m_K": {"the change of mass alone": 30.9, "the change of the bonds alone": 8.36}, "other_conductivities_W_per_m_K": {"at 200 K": {"pure": 104, "with_defects": 9.55}, "at 400 K": {"pure": 42.9, "with_defects": 7.22}, "at 600 K": {"pure": 25.1, "with_defects": 5.93}, "with boundaries that limit free paths to 20 nm, at 300 K": {"pure": 6.33, "with_defects": 3.17}, "with boundaries that limit free paths to 100 nm, at 300 K": {"pure": 17.9, "with_defects": 4.7}, "with boundaries that limit free paths to 1000 nm, at 300 K": {"pure": 42.6, "with_defects": 5.74}}, "below_which_half_of_the_heat_is_carried_by_relaxation_times_at_300_K": {"frequency_THz": {"pure": 1.9}, "free_path_nm": {"pure": 350}}, "mean_scattering_rates_of_phonons_at_300_K_per_ns": {"0.5 THz": {"by_their_mass_alone": 0.062, "in_the_pure_crystal": 1.5}, "1 THz": {"by_their_mass_alone": 0.95, "in_the_pure_crystal": 2.8}, "1.5 THz": {"by_their_mass_alone": 5.3, "in_the_pure_crystal": 8.6}, "2 THz": {"by_their_mass_alone": 19, "in_the_pure_crystal": 19}, "3 THz": {"by_their_mass_alone": 78, "in_the_pure_crystal": 14}}}, "lowest_resonance": {"frequency_THz": 0.89}, "the_guest's_neighbours": [{"to": "1 Al", "distance_Å": 1.66, "stretching_constant_eV_per_Å2": 6.9}, {"to": "1 Al", "distance_Å": 1.84, "stretching_constant_eV_per_Å2": 1.8}, {"to": "2 Al", "distance_Å": 3.3, "stretching_constant_eV_per_Å2": 0.1}, {"to": "2 Sb", "distance_Å": 3.43, "stretching_constant_eV_per_Å2": 0.5}], "Sb's_neighbours_in_the_pure_crystal": [{"to": "4 Al", "distance_Å": 2.68, "stretching_constant_eV_per_Å2": 5.0}], "principal_stiffnesses_against_moving_that_atom_alone_eV_per_Å2": {"H": [0.8, 0.9, 10.5], "Sb in the pure crystal": [9.1, 9.1, 9.1]}}, "PBEsol": {"no_result": "Set in the endless crystal, the defect's force constants in PBEsol leave one distortion unstable, though the supercell showed no clear instability. So it lies too near an instability for harmonic scattering rates."}}, "structure": {"host": {"cell_in_Å": {"r²SCAN": {"a": 6.184}, "PBEsol": {"a": 6.169}}, "sites_in_r²SCAN": [["Al", "4a", 0.0, 0.0, 0.0], ["Sb", "4c", 0.25, 0.25, 0.25]], "starting_structure": "a measured one from the Crystallography Open Database"}, "the_guest's_place_in_r²SCAN_as_fractions_of_the_cell": [0.179, 0.425, 0.32], "nearby_atoms_in_r²SCAN_in_Å_from_the_guest_with_x_along_a_and_y_in_the_plane_of_a_and_b": [["H", 0.0, 0.0, 0.0], ["Al", -1.08, 0.64, 1.09], ["Al", 1.1, -0.98, -1.1], ["Al", -0.88, -2.4, -2.08], ["Al", 2.09, -2.4, 0.88], ["Sb", -2.69, 2.07, -0.47], ["Sb", 0.48, 2.07, 2.7], ["Sb", 0.5, 1.77, -3.31], ["Sb", 3.31, 1.77, -0.49], ["Sb", -2.58, -1.05, 2.58], ["Al", -1.07, 3.51, -2.06], ["Al", 2.07, 3.51, 1.07], ["Sb", -2.67, -1.07, -3.58], ["Sb", 3.58, -1.07, 2.68], ["Al", -4.19, 0.46, -2.0], ["Al", 2.01, 0.46, 4.2], ["Sb", 3.26, -1.12, -3.26], ["Sb", 0.54, -4.04, 2.51], ["Sb", -2.51, -4.04, -0.54]]}, "notes": {"on all the methods": ["These values are for this defect alone, spread at random, with no clusters or precipitates. The higher concentrations may be far more than the crystal can dissolve.", "A charged defect comes with free carriers or with other defects that balance its charge, and their own scattering is left out, as is any heat that carriers conduct. For a shallow dopant, the free carriers can scatter more than the dopant does.", "The charge's pull on the ions is included only within the supercell. In 16 tests in r²SCAN, carrying it on to 11 Å by Coulomb's law typically raised the added resistivity by about 10% (from −4 to +21%), so it's probably a little low here, unless other charges screen that pull. The rates at the lowest frequencies typically rose by half, and at most nearly threefold, while some others fell. In 56 more tests it moved the lowest resonance by over 10% in about a tenth, and at most by a factor of two.", "In r²SCAN the guest has moved 1.2 Å off the site of the Sb that it replaces, so it isn't a plain substitution, and is more like an interstitial beside a vacancy.", "Spin–orbit coupling is left out.", "In r²SCAN, the added resistivity at 1e20 per cm³ changes by 2.4% without the finest mesh of wavevectors, by relaxation times, and by 2.5% if the second neighbours' own force constants come from the strain alone.", "In the small supercell, one k-point leaves a force of up to 0.14 eV/Å in r²SCAN on the structure that was relaxed with several. So the defect feels its periodic images strongly there, and the other methods' differences from r²SCAN are less sure.", "The pure crystal's own force constants and scattering rates were calculated once beforehand, in 218 core-hours, which the runs below leave out.", "VASP prints its BRMIX warning once in a charged cell's first, rough run, since that starts from neutral atoms' density. That one is harmless."], "on r²SCAN": ["An atom beside the defect is held so loosely that it would move by 0.27 Å (root mean square) along its softest direction at 300 K, against 0.10 Å in the pure crystal. Harmonic force constants describe that poorly, so these values are rough."], "on HSE06": ["An atom beside the defect is held so loosely that it would move by 0.32 Å (root mean square) along its softest direction at 300 K, against 0.10 Å in the pure crystal. Harmonic force constants describe that poorly, so these values are rough.", "Left free, it lost some of the symmetry of r²SCAN's structure in the small supercell, but gained under 1 meV by that. The single k-point lacks that symmetry too and is the likely cause, so it was relaxed again with the symmetry held, and that is the structure used."]}, "run_times": ["r²SCAN relaxation in VASP, 7 runs (64 to 216 atoms): 111 to 1,609 s each on 32 vCPUs (AMD EPYC, Intel Xeon).", "r²SCAN relaxation in VASP (64 atoms): 63 s on 16 vCPUs (AMD EPYC).", "r²SCAN force constants in VASP, 2 runs (64 atoms): 984 to 2,131 s each on 16 vCPUs (AMD EPYC).", "the change in the force constants, and the supercell's stability, 5 runs: 2 to 3 s each on 4 vCPUs (AMD EPYC, Intel Xeon).", "r²SCAN force constants in VASP, 8 runs (216 atoms): 1,453 to 2,723 s each on 32 vCPUs (AMD EPYC, Intel Xeon).", "the T-matrix, and the Boltzmann equation in phono3py, 2 runs: 304 to 340 s each on 16 vCPUs (AMD EPYC, Intel Xeon).", "the scattering's phase shifts, for any resonances, 2 runs: 65 to 86 s each on 16 vCPUs (AMD EPYC).", "HSE06 relaxation in VASP, 2 runs (64 atoms): 752 to 829 s each on 16 vCPUs (Intel Xeon).", "HSE06 force constants in VASP, 3 runs (64 atoms): 1,094 to 2,079 s each on 16 vCPUs (AMD EPYC, Intel Xeon).", "PBEsol relaxation in VASP, 5 runs (64 atoms): 38 to 335 s each on 16 vCPUs (AMD EPYC, Intel Xeon).", "PBEsol force constants in VASP, 2 runs (64 atoms): 909 to 1,005 s each on 16 vCPUs (AMD EPYC, Intel Xeon).", "PBEsol relaxation in VASP, 2 runs (64 atoms): 453 to 661 s each on 32 vCPUs (Intel Xeon).", "the T-matrix, and the Boltzmann equation in phono3py, with no result: 30 s on 16 vCPUs (Intel Xeon)."]}